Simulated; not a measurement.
{"formula": "Sc2Se3", "space_group": "Immm", "property": "elastic stiffness", "method": {"name": "r²SCAN, from the stresses under strains of about 1% with the atoms relaxed, at 0 K", "program": "dft", "known_error": "In our tests of r²SCAN on semiconductors and insulators without moments, the bulk modulus was typically 6% from the measured one (167 crystals), and the shear modulus 4%, mostly too high (57)."}, "notes": ["The constants are the independent ones, in Voigt's notation, with x along a and y in the plane of a and b.", "The first three moduli are a polycrystal's, as Hill's means of Reuss's and Voigt's bounds, and they give the sound speeds and the Debye temperature. The hydrostatic bulk modulus is a single crystal's, in the limit of zero pressure. The minimum conductivity is Cahill's estimate of what vibrations alone would carry in the same solid fully disordered, at high temperature, and isn't the crystal's.", "An elastically stable crystal can still have unstable vibrations."], "caution": "The crystal's structure or ground state is in some doubt; see the notes after the results.", "values": {"bulk_modulus_GPa": 52.1, "shear_modulus_GPa": 35.1, "young_modulus_GPa": 86.0, "poisson_ratio": 0.22, "elastically_stable": true, "elastic_constants_GPa": {"C11": 125, "C12": 24.6, "C13": 24.3, "C22": 151, "C23": 24.9, "C33": 69.4, "C44": 21.7, "C55": 40.4, "C66": 33.5}, "density_g_per_cm3": 4.43, "hydrostatic_bulk_modulus_GPa": 49.4, "bulk_modulus_bounds_GPa": [49.4, 54.7], "shear_modulus_bounds_GPa": [33.0, 37.2], "universal_anisotropy_index": 0.74, "bulk_over_shear_modulus": 1.48, "young_moduli_along_x_y_z_GPa": [115, 140, 61.9], "linear_compressibilities_along_x_y_z_per_TPa": [5.03, 3.96, 11.2], "longitudinal_sound_speed_km_per_s": 4.73, "transverse_sound_speed_km_per_s": 2.82, "mean_sound_speed_km_per_s": 3.12, "debye_temperature_K": 320, "minimum_lattice_thermal_conductivity_W_per_m_K": 0.68}, "measured": ["Measured on Sc2Se3 (Sc2S3 type, orthorhombic, Fddd): density 4.55 g/cm³ (298 K)."], "structure": {"cell": {"a": 3.825, "b": 5.39, "c": 11.889}, "sites": [["Sc", "4i", 0, 0, 0.161], ["Se", "2b", 0, 0.5, 0.5], ["Se", "4j", 0.5, 0, 0.3193]], "relaxed_in": "r²SCAN", "starting_structure": "a calculated one from the Materials Project"}, "ground_state": {"method": "r²SCAN", "program": "dft", "energy_above_hull_meV_per_atom": 27, "magnetic_order": "none"}, "notes_on_the_results": {"notes": ["The remaining notes are on the crystal's structure and ground state.", "The crystal lies 27 meV per atom above another structure of this formula, one from the Materials Project in space group Fddd.", "At its size, the gap in r²SCAN is typically 20 to 40% too narrow, by our tests, and can be under half the real one."]}, "run_times": {"this_property": ["r²SCAN relaxation in a fixed cell for the elastic constants, 7 runs (5 atoms, 480 k-points): from 9 s (1 step) to 15 s (5 steps) on 16 vCPUs (AMD EPYC), summing to 86 s."]}}